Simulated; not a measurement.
{"fragment": "Ti(NH2)Cl2", "formula": "TiH2NCl2", "face": "TiN(100)", "about": "Part of a network of reactions for the thermal atomic layer deposition of TiN on itself. The slab was cut from the crystal at rev-vdW-DF2's lattice (a = 4.230 Å), and is 6.4 Å thick, with its lowest 50% of atoms held and N and Ti outermost. In rev-vdW-DF2 it had the lowest surface energy of 6 endings with the film's own formula, of 6 low-index faces that aren't polar, each in its smallest cell. In rev-vdW-DF2's tests of this slab with Cl, CO and an adatom, a finer k-mesh than the energies' moved an energy of adsorption by up to 0.03 eV (1.4%), a wider cell (where the site was the same) by 0.010 eV (0.5%), and more held layers by 0.12 eV (6.2%), where the percentages are of those energies' mean size. Its low work function can bring the program's warning of density in the vacuum, but 7.5 Å more vacuum moved the energies of NH₃, NH₂ and Br by under 0.001 eV (0.1% of their binding). Vibrations are taken on a rigid slab, so by the reduced mass the stretch of a bond to one of its N, other than H's, can be a quarter or more too low.", "method": "Plane-wave PAW DFT. rev-vdW-DF2 made the structures and vibrations, from starts that learned potentials proposed, and r²SCAN+rVV10, optB88-vdW and RPBE are single points on those structures. optB88-vdW is close kin to rev-vdW-DF2, so their agreement shows little, and RPBE has no dispersion, so it binds large fragments too weakly. A star marks what is adsorbed. Each fragment is alone in its cell on a clean face, where a film that grows is crowded and rough. Energies are electronic, with no zero-point energy unless they say so. The slab is Ti48N48, with its lowest 48 atoms held, in a cell of 1.07 nm² by 22.5 Å, with a dipole correction. Its k-mesh is 2×2 shifted for structures and 3×3 for energies, which are extrapolated from a Gaussian smearing of 0.2 eV. Each energy had a search for lower electronic states. rev-vdW-DF2's also tested for a magnet, and the other methods have spin only where it found one. Free molecules and solids were relaxed in rev-vdW-DF2 too, in cells and meshes of their own, and each method has one cutoff for them and the slab. Atoms count as bonded within 1.22 times the sum of their covalent radii plus 0.1 Å, and hollows of different stacking aren't told apart. Wavenumbers are with the slab held still, so by the reduced mass the stretch of a bond to one of its atoms is too low, by up to about half where that atom is much the lighter.", "search": "The learned potential PET-MAD relaxed 112 starts, which were made by docking it at random sites. It then tried 64 changes to the lowest. Another learned potential relaxed 144 more starts. DFT relaxed 3 of the proposed structures.", "known_errors": ["Against 9 binding energies of H, O and small molecules on Ru, Rh and Ir, derived from measurements, the mean absolute error was 0.33 eV (29% of the mean size) in rev-vdW-DF2, 0.49 (43%) in r²SCAN+rVV10, 0.33 (29%) in optB88-vdW and 0.29 (25%) in RPBE. In rev-vdW-DF2, all of them were too strong. RPBE's error is mostly that of NH₃ and two alkanes, which it binds too weakly or not at all. In rev-vdW-DF2, 7 differences between them of over 0.2 eV (0.61 on average) were 25% off, and 100% had the right sign. So rev-vdW-DF2 missed our pass mark (0.2 eV and 25%, with differences under 50% off and 85% right in sign). Trends between faces are barely tested. No measured case had a halogen, a precursor or a large ligand, or was on Mo or a compound.", "In all 26 whole reactions that were checked against tabulated enthalpies (of metal halides, carbonyls and RuO₄), all four methods put the way from the gaseous precursor to the film too far uphill, by a mean 1.6 to 1.9 eV a molecule (47% to 57% of the mean size). Their spread doesn't show this error, and how it's shared among the steps is unknown.", "A random 75 early fragments were searched again, about three times as hard and from another seed. In rev-vdW-DF2 that found a state over 0.1 eV lower (3% of a mean formation energy) in 6 of them, by at most 0.8 eV. The larger ones among them had had about 50 to 65 starts on PET-MAD, where later ones have 112."], "formation_energy_eV": {"reaction": "Ti(solid) + 2 HCl(g) + NH3(g) → Ti(NH2)Cl2* + 1.5 H2(g)", "rev-vdW-DF2": -5.26, "r²SCAN+rVV10": -5.69, "optB88-vdW": -5.56, "RPBE": -3.84, "range": "1.85 eV, 36% of their mean size (0.43 eV without RPBE)", "signs": "agree"}, "in_rev-vdW-DF2": {"bonded": "Ti to 1 N and 4 Ti; Cl to 1 Ti (×2); N to 1 Ti", "bonds_to_the_slab_Å": {"Ti1–N(s)": [1.94], "Ti1–Ti(s)": [2.85, 3.0, 3.0, 3.19], "Cl2–Ti(s)": [2.67], "Cl3–Ti(s)": [2.68], "N4–Ti(s)": [2.17]}, "own_bonds_Å": {"Ti1–Cl2": 2.32, "Ti1–Cl3": 2.32, "Ti1–N4": 2.01, "N4–H5": 1.02, "N4–H6": 1.02}, "bader_charge_e": -0.27, "bader_charges_e": {"Ti1": 1.65, "Cl2": -0.69, "Cl3": -0.69, "N4": -1.25, "H5": 0.35, "H6": 0.35}, "work_function_eV": {"clean": 3.17, "with_it": 3.51}, "d_band_centre_of_the_bonded_atoms_when_clean_eV": 0.79, "largest_move_of_a_slab_atom_Å": 0.15, "wavenumbers_cm-1": "67 76 86 106 127 138 152 254 332 360 379 514 541 609 613 1463 3347 3433", "poses_and_their_eV_above_it_on_the_structures_mesh": [["Ti to 1 N and 4 Ti; Cl to 1 Ti (×2); N to 1 Ti", 0.0], ["Ti to 1 N and 4 Ti; Cl to 1 Ti (×2); N to 1 Ti", 0.04], ["Ti to 2 N and 3 Ti; Cl to 1 Ti (×2); N to 1 N", 3.69]], "structure_Å": "Ti1 0.00 0.00 1.99; Cl2 -0.81 2.08 2.62; Cl3 0.06 -2.23 2.62; N4 1.96 0.39 2.15; H5 2.55 -0.35 2.56; H6 2.22 1.29 2.57; Ti(s) -2.32 -0.47 -0.14; Ti(s) -0.60 2.11 -0.05; Ti(s) 1.98 0.39 -0.02; Ti(s) 0.25 -2.19 -0.05; N(s) -0.17 -0.04 0.06"}, "run_times": ["a search for a fragment's poses with the learned potential PET-MAD (102 atoms): 321 s on 16 vCPUs (AMD EPYC).", "relaxations with a learned potential, and not DFT (102 atoms): 10 s on one shared H100.", "rev-vdW-DF2 relaxation of a slab, 4 runs (96 to 102 atoms): 72 to 578 s each on 16 vCPUs (AMD EPYC, Intel Xeon).", "rev-vdW-DF2 single point on a slab, with a search for lower electronic states, 3 runs (96 to 102 atoms): 50 to 1,164 s each on 16 vCPUs (AMD EPYC, Intel Xeon).", "r²SCAN+rVV10 single point on a slab, with a search for lower electronic states, 2 runs (96 to 102 atoms): 116 to 131 s each on 16 vCPUs (AMD EPYC).", "optB88-vdW single point on a slab, with a search for lower electronic states, 2 runs (96 to 102 atoms): 105 to 289 s each on 16 vCPUs (Intel Xeon).", "RPBE single point on a slab, with a search for lower electronic states, 2 runs (96 to 102 atoms): 47 to 107 s each on 16 vCPUs (Intel Xeon).", "rev-vdW-DF2 force constants of an adsorbate by finite differences in the DFT code (102 atoms): 468 s on 16 vCPUs (AMD EPYC)."]}